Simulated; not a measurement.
{"formula": "SrMoO4", "space_group": "C2/m", "property": "relaxed structure and formation energy", "method": {"name": "r²SCAN", "program": "dft", "known_error": "On oxides and halides in our tests, it missed measured formation enthalpies by 0.07 eV per atom and volumes by 1% on average. Its competing phases and elements may have used any of our builds. Put on one zero, their energies agreed within 0.13 meV per atom in nine of ten, but about one magnetic run in fifty ended in another state."}, "notes": ["The hull is built from a list of measured and predicted phases of these elements, in the same method. Most of those were relaxed by a learned potential and then loosely by DFT, which in a few left the potential's cell as it was.", "In our tests the cohesive energies of 22 transition metals missed by 0.4 eV per atom on average, and a compound carries its elements' errors in proportion.", "A label such as Sr1 counts that element's sites, in the structure's order.", "The formation energy is relative to fcc Sr (ferromagnetic in r²SCAN, unlike the real metal; the moments lower that metal by about 8 meV per Sr atom), bcc Mo and O₂ molecules.", "In a wide-gap oxide of Ti, V, Nb, Ta, Mo or W, the gap in r²SCAN is typically 0 to 15% below the measured edge of absorption, by our tests."], "structure": {"cell": {"a": 11.4, "b": 10.529, "c": 7.698, "beta": 99.73}, "sites": [["Sr", "4g", 0, 0.1948, 0], ["Sr", "4i", 0.2219, 0, 0.3614], ["Mo", "4h", 0, 0.2468, 0.5], ["Mo", "4i", 0.266, 0, 0.8927], ["O", "4i", 0.146, 0, 0.0224], ["O", "4i", 0.2045, 0, 0.6688], ["O", "8j", 0.0502, 0.1551, 0.3308], ["O", "8j", 0.1171, 0.3418, 0.6035], ["O", "8j", 0.1485, 0.3631, 0.055]], "relaxed_in": "r²SCAN", "before_relaxation": {"source": "a guess, made by putting other elements into another crystal's structure, and relaxing or resizing it with learned potentials", "space_group": "C2/m", "cell": {"a": 11.421, "b": 10.547, "c": 7.743, "beta": 103.58}, "sites": [["Sr", "4g", 0, 0.1933, 0], ["Sr", "4i", 0.2183, 0, 0.3797], ["Mo", "4h", 0, 0.2476, 0.5], ["Mo", "4i", 0.2654, 0, 0.9117], ["O", "4i", 0.1475, 0, 0.0357], ["O", "4i", 0.2003, 0, 0.6835], ["O", "8j", 0.0459, 0.1565, 0.3319], ["O", "8j", 0.1212, 0.3428, 0.604], ["O", "8j", 0.1469, 0.3636, 0.0353]]}}, "values": {"formation_energy_eV_per_atom": -2.672, "energy_above_hull_meV_per_atom": 100, "cohesive_energy_eV_per_atom": 5.8, "band_gap_eV": 4.55, "gap_is_direct": true, "least_direct_gap_eV": 4.55, "density_g_per_cm3": 3.61, "volume_Å3_per_atom": 18.97, "magnetic_order": "none", "dimensions_of_bonding": 3, "is_polar": false, "nearest_neighbours_Å": {"Mo–O": 1.75, "Sr–O": 2.41}, "neighbours": {"Sr1": "6 O (2 at 2.44, 2 at 2.55 and 2 at 2.63 Å) [SrO₆ octahedron, angles 77 to 109°]", "Sr2": "6 O at 2.41 to 2.61 Å [SrO₆ octahedron, angles 78 to 103°]", "Mo1 and Mo2": "4 O at 1.75 to 1.83 Å [MoO₄ tetrahedron, angles 107 to 115°]", "O1": "1 Mo at 1.83 Å and 3 Sr (1 at 2.61 and 2 at 2.63 Å)", "O2, O4 and O5": "1 Mo at 1.75 Å and 1 Sr at 2.41 to 2.46 Å", "O3": "1 Mo at 1.79 Å and 2 Sr at 2.53 and 2.55 Å"}, "shortest_distances_of_other_pairs_Å": {"Sr–Mo": 3.73, "Sr–Sr": 4.0}, "lowest_mixture_of_other_formulas": [{"formula": "Sr3MoO6", "space_group": "P1", "share_of_atoms": 0.556, "formation_energy_eV_per_atom": -2.873, "structure_is_by_analogy": true}, {"formula": "MoO3", "space_group": "P2_1/c", "share_of_atoms": 0.444, "formation_energy_eV_per_atom": -2.069, "structure_is_from": "the Materials Project"}], "energy_above_that_mixture_meV_per_atom": -156}, "measured": ["Measured on SrMoO4 (scheelite, I41/a): density 4.662 g/cm³.", "Measured on SrMoO4 (I41/a): density 4.662 g/cm³ (298 K).", "Measured on SrMoO4 (tetragonal, I41/a): density 4.701 g/cm³ (298 K).", "Measured on SrMoO4 (I41/a): formation enthalpy -1561.1 kJ/mol (298 K).", "Measured on SrMoO4 (I41/a): formation enthalpy -370 kcal/mol (298 K).", "Measured on SrMoO4 (tetragonal, I41/a): formation enthalpy -1549.3 kJ/mol, or -2.6762 eV/atom (298 K).", "Measured on SrMoO4 (I41/a): volume 14.64 Å³/atom (298 K, diffraction).", "Measured on SrMoO4 (I41/a): volume 14.55 Å³/atom (diffraction)."], "notes_on_the_results": {"notes": ["DFT reaches this structure both by itself and after a learned potential has taken the relaxation's first steps. No distortion of lower symmetry was looked for, except any that an order of spins or orbitals brings, so the crystal may be unstable against one.", "Through its 6 O, Sr1 shares edges with 3 Sr, and corners with 6 Mo. Through its 6 O, Sr2 shares edges with 2 Sr, and corners with 6 Mo. Through its 4 O, each Mo shares corners with 6 Sr.", "The crystal lies 100 meV per atom above another structure of this formula, one from the Materials Project in space group I4_1/a. That structure has a formation energy of −2.772 eV per atom and 14.6 Å³ per atom, and is listed with 12 atoms in its primitive cell. On its own mesh of k-points, that structure's gap is 4.2 eV in r²SCAN. The Materials Project or the COD lists a sample in that space group.", "The MoO₃ in the mixture lies 28 meV per atom below a measured form, which is in space group Pnma (COD 9014987).", "No moments survive from a start with parallel spins.", "The band gap is direct, at Γ."]}, "run_times": {"relaxation_and_ground_state": ["The learned potential PET-MAD, first guess at the structure, which DFT may not use (24 atoms): 15 s on 4 vCPUs (AMD EPYC).", "r²SCAN single point, 3 runs (24 atoms): from 9 s (24 k-points, spin-polarised) to 10 s (80 k-points) on 16 vCPUs (AMD EPYC), summing to 29 s.", "r²SCAN relaxation, 2 runs (24 atoms): 9 s (24 k-points, 5 steps) and 9 s (18 k-points, 6 steps) on 16 vCPUs (AMD EPYC).", "r²SCAN single point with band energies (24 atoms, 24 k-points, bands at 68 k-points): 16 s on 16 vCPUs (AMD EPYC).", "r²SCAN single point with band energies (24 atoms, 24 k-points, bands at 6 k-points): 14 s on 4 vCPUs (AMD EPYC).", "Together these used 19 vCPU-minutes."]}}